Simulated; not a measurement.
{"formula": "CeAl4", "space_group": "I4/mmm", "property": "relaxed structure and formation energy", "method": {"name": "r²SCAN", "program": "dft", "known_error": "On alloys and other crystals with few anions or none in our tests, it missed measured formation enthalpies by 0.05 eV per atom and volumes by 1.5% on average."}, "notes": ["A learned potential took the relaxation's first steps, and DFT finished it. No distortion of lower symmetry was looked for, except any that an order of spins or orbitals brings, so the crystal may be unstable against one.", "The hull is built from a list of measured and predicted phases of these elements, in the same method. Most of those were relaxed by a learned potential and then loosely by DFT, which in a few left the potential's cell as it was.", "The states at the Fermi level are averaged over about 0.1 eV.", "A label such as Al1 counts that element's sites, in the structure's order.", "The formation energy is relative to fcc Ce and fcc Al.", "The relaxed crystal is itself among the listed phases, one from the Materials Project.", "r²SCAN leaves the 4f electron of trivalent Ce at the Fermi level, which can make an insulator a metal. A partly filled 4f shell has several states in r²SCAN, and a calculation can end in one that is up to 0.1 eV per atom above the lowest.", "r²SCAN can give a metal moments that are too large, or that the real one lacks, and can choose the wrong order.", "The moment on Ce is the spin alone, without the orbital moment, which opposes the spin and is usually larger."], "caution": "Some of these results are doubtful; see the notes after them.", "values": {"formation_energy_eV_per_atom": -0.34, "energy_above_hull_meV_per_atom": 29, "cohesive_energy_eV_per_atom": 4.01, "band_gap_eV": 0.0, "states_at_fermi_level_per_eV_per_atom": 0.74, "unenhanced_sommerfeld_coefficient_mJ_per_K2_per_mol_of_atoms": 1.75, "density_g_per_cm3": 4.0, "volume_Å3_per_atom": 20.59, "magnetic_order": "ferromagnetic", "kind_of_order_is_decided_in_this_method": false, "net_moment_μB_per_formula_unit": 1.02, "dimensions_of_bonding": 3, "is_polar": false, "nearest_neighbours_Å": {"Al–Al": 2.53, "Ce–Al": 3.29}, "neighbours": {"Ce": "16 Al (8 at 3.29 and 8 at 3.52 Å)", "Al1": "8 Al (4 at 2.63 and 4 at 3.04 Å) and 4 Ce at 3.52 Å [distorted cuboctahedron]", "Al2": "5 Al (1 at 2.53 and 4 at 2.63 Å) and 4 Ce at 3.29 Å"}, "lowest_mixture_of_other_formulas": [{"formula": "Ce3Al11", "space_group": "Immm", "share_of_atoms": 0.933, "formation_energy_eV_per_atom": -0.395, "structure_is_from": "the Materials Project"}, {"formula": "Al", "share_of_atoms": 0.067}], "energy_above_that_mixture_meV_per_atom": 29}, "measured": ["Measured: density 4.253 g/cm³ (tetragonal, X-ray density).", "Measured on CeAl4 (phase not stated): formation enthalpy -42 kcal/mol (298 K).", "Measured on CeAl4 (phase not stated): formation enthalpy -39 kcal/mol (298 K)."], "structure": {"cell": {"a": 4.292, "c": 11.174}, "sites": [["Ce", "2a", 0, 0, 0], ["Al", "4d", 0, 0.5, 0.25], ["Al", "4e", 0, 0, 0.3868]], "relaxed_in": "r²SCAN", "before_relaxation": {"source": "a calculated one from the Materials Project", "space_group": "I4/mmm", "cell": {"a": 4.273, "c": 11.234}, "sites": [["Ce", "2a", 0, 0, 0], ["Al", "4d", 0, 0.5, 0.25], ["Al", "4e", 0, 0, 0.3874]]}}, "notes_on_the_results": {"notes": ["Another state ties with parallel spins, which are shown by convention.", "Another structure of this formula, one built by analogy with a form of SmAl₄, in space group Imma, lies 8 meV per atom below the crystal. That structure has a formation energy of −0.347 eV per atom and 19.8 Å³ per atom, and is listed with 10 atoms in its primitive cell. On its own mesh of k-points, that structure's gap is zero in r²SCAN.", "The magnetic order is undecided, since the lowest states are too close to rank with confidence."]}, "run_times": {"relaxation_and_ground_state": ["r²SCAN single point, 6 runs: from 9 s (5 atoms, 512 k-points, light settings) to 41 s (5 atoms, 864 k-points, spin-polarised) on 4 vCPUs (AMD EPYC), summing to 2.3 min.", "r²SCAN single point, 4 runs (10 atoms, spin-polarised): from 12 s (288 k-points, light settings) to 37 s (432 k-points) on 16 vCPUs (AMD EPYC), summing to 82 s.", "r²SCAN relaxation (5 atoms, 400 k-points, spin-polarised, 6 steps): 60 s on 4 vCPUs (AMD EPYC).", "r²SCAN relaxation, 2 runs (10 atoms, 432 k-points, spin-polarised, 4 steps): 28 to 75 s each on 16 vCPUs (AMD EPYC).", "r²SCAN single point with band energies (5 atoms, 864 k-points, bands at 184 k-points, spin-polarised): 20 s on 16 vCPUs (AMD EPYC).", "Together these used 68 vCPU-minutes."]}}